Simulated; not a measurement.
{"title": "Infrared bands before and after a step. H(g) + Cl* → HCl(g), at a surface Si atom on Cl-covered Si(110)", "sort": "abstraction by a radical", "process": "epitaxy on Si from the vapour, or its doping, pretreatment or contamination", "equation": "H(g) + Cl* → HCl(g)", "surface": "Cl-covered Si(110): unreconstructed. Each dangling bond bears Cl. That layer is crowded, so taking an atom from it also relieves strain. The site is a surface Si atom. In the equation, * marks a group on the surface.", "molecules": ["atomic hydrogen"], "series": [{"series": "abstraction by a radical, as the face changes (reaction: H(g) + Cl* → HCl(g); crystal: Si; cover of the other sites: Cl)", "what_changes": "the face", "here": "(110), at a surface Si atom"}, {"series": "abstraction by a radical, as the reaction changes (crystal: Si; face: (110); cover of the other sites: Cl; at a surface Si atom)", "what_changes": "the reaction", "here": "H(g) + Cl* → HCl(g)"}, {"series": "abstraction by a radical, as the crystal changes (reaction: H(g) + Cl* → HCl(g); face: (110); cover of the other sites: Cl)", "what_changes": "the crystal", "here": "Si, at a surface Si atom"}], "method": {"structures": "The slab has 5 atomic layers, and was built at the bulk's r²SCAN+rVV10 lattice constants. Its lowest layer is held, as is the underside's ending of H. The top's reconstruction and cover were chosen, and weren't tested against others. A learned potential (or in a few steps a rule) proposed the step's product, and r²SCAN+rVV10 in our DFT code relaxed it and the surface before the step. Lower forms may exist. The periodic cell is 11.53 by 10.87 Å at 90°, with about 10 Å of vacuum along z. For this record each method relaxed all but the 24 held atoms again, in that same cell, by our quasi-Newton optimiser on VASP's forces, to 0.015 eV/Å unless a doubt says otherwise.", "dft": "Plane-wave PAW DFT in VASP 6.6.1, with a cutoff of 520 eV, a 2×2 mesh of k-points shifted from Γ by 0.5 and 0.5 of a step, Gaussian smearing of 0.02 eV, a dipole correction, and no spin unless a note says so. A value is r²SCAN+rVV10's unless it names another method.", "vibrations": "Each method's force constants are from central differences of its forces, at ±0.03 Å, or ±0.015 Å for an H on C, N, O, F or another H. Only the atoms whose positions are listed move: the added and the reacting groups, some other groups whose bond to H the step stretches, shortens or turns, and some of the atoms that hold them. The others are held in place, and atoms that a translation of the slab relates share their constants.", "bands": "A band gathers nearby modes with one assignment, and gives their summed intensity and their mean wavenumber, weighted by the intensities of r²SCAN+rVV10's modes. Another method's modes, and those with every moving H replaced by D, are matched by overlap, and left out where that is poor. Modes under 300 cm⁻¹ aren't given, nor the slab's own, nor most that are dark because like groups move out of phase. A band's coupling is the kinetic energy that the held neighbours would have as free masses, as a share of its own. It's stated from 4%, where the band is less sure, and the band is left out from 8%, or from 30% for a ligand's own motion. Some that are given still lie among the slab's own phonons, and would mix with them.", "assignments": "Our code makes the assignments, by each bond's share of the potential energy and the bends' kinetic energies. Shares are rough for bends, and for bonds in a ring or a bridge, so a name with a share under half is unsure too. “On” lists a group's bonded neighbours, and a dash says nothing of a bond's order. A force constant is the Cartesian one between the bond's two atoms, along the bond, and not a valence one.", "intensities": "An intensity is the usual double-harmonic one, per mole of cells, for only the named directions of the field. The normal one is from the slope of the whole cell's dipole, so it includes the slab's screening, and is that for a field in the vacuum. That slope is found from the forces in fields of ±0.1 V/Å. The in-plane one sums both directions, from PBEsol's Born charges by perturbation theory, with no dipole correction. These are rough on so few k-points, and what their sum misses zero by is taken off the slab's own heavy atoms. "}, "known_errors": ["Against 31 measured bands of groups on semiconductors, r²SCAN+rVV10's wavenumbers (with anharmonicity for stretches of H, and otherwise harmonic) are a median 0.6% off, or 12 cm⁻¹, with 12 too high. 30 are within 6%, and the worst is 7% off. Of 23 differences of 20 cm⁻¹ or more between like bands, 23 have the right sign, and their median error is 30%. That passed our marks, which were a median of 2.5%, nine in ten within 6%, four signs in five, and differences to 50%.", "Intensities weren't checked on surfaces. In 21 measured bands of 8 small gases, r²SCAN+rVV10's are a median 18% off, and lie between 0.7 and 1.6 times the measured ones, which are themselves unsure by 10 to 20%.", "On 10 structures, letting one more shell of atoms move moved the bands above 1200 cm⁻¹ by a median of under 0.1% (at most 0.9%), and moved or split the lower ones by a median 0.7% (at most 7.4%). The former's intensities of over 10 km/mol changed by a median of under 1% (at most 87%).", "On 10 structures, a cutoff of 800 eV with finer grids (or on a metal a finer k-mesh and semicore shells) moved the bands above 1200 cm⁻¹ by a median 0.4% (at most 0.9%), and moved or split the lower ones by a median 0.2% (at most 2.1%). The former's intensities of over 10 km/mol changed by a median 3% (at most 25%).", "Wavenumbers are unscaled, and are for this one structure at rest, with its periodic images moving in phase. Overtones, Fermi resonances, line widths, temperature, other conformers and sites, and coupling to groups that are held are all left out."], "before_the_step": {"moving_atoms": "SiCl", "modes_given": "1 of 6", "bands": [{"assignment": "Si–Cl stretch of Cl on Si", "at": "Cl83", "modes": 1, "harmonic_per_cm": {"r²SCAN+rVV10": 555, "rev-vdW-DF2": 535, "PBEsol": 545}, "normal_intensity_km_per_mol": {"r²SCAN+rVV10": 6.9, "rev-vdW-DF2": 6.0, "PBEsol": 6.0}, "bond_Å": {"r²SCAN+rVV10": 2.047, "rev-vdW-DF2": 2.062, "PBEsol": 2.053}, "force_constant_eV_per_Å2": 15.4}], "agreement": "rev-vdW-DF2's wavenumbers lie a mean 3.6% below r²SCAN+rVV10's. PBEsol's wavenumbers lie a mean 1.8% below r²SCAN+rVV10's.", "positions_Å": "Si5 5.77 2.68 13.56; Cl83 5.76 3.44 15.46"}, "notes": ["No bands were calculated after the step, where the reacting site has only bare atoms."], "run_times": ["r²SCAN+rVV10 relaxation in VASP, after a rough warm-up in PBEsol (84 atoms): 594 s on 32 vCPUs (AMD EPYC).", "r²SCAN+rVV10 force constants and dipole derivatives by finite differences in VASP, after a rough warm-up in PBEsol (84 atoms): 4,921 s on 32 vCPUs (AMD EPYC).", "r²SCAN+rVV10 forces in two fields along the normal in VASP, after a rough warm-up in PBEsol (84 atoms): 476 s on 32 vCPUs (AMD EPYC).", "rev-vdW-DF2 relaxation in VASP, after a rough warm-up in PBEsol (84 atoms): 817 s on 16 vCPUs (AMD EPYC).", "rev-vdW-DF2 force constants and dipole derivatives by finite differences in VASP, after a rough warm-up in PBEsol (84 atoms): 1,636 s on 16 vCPUs (AMD EPYC).", "rev-vdW-DF2 forces in two fields along the normal in VASP, after a rough warm-up in PBEsol (84 atoms): 462 s on 16 vCPUs (AMD EPYC).", "PBEsol relaxation in VASP, after a rough warm-up in PBEsol (84 atoms): 351 s on 16 vCPUs (Intel Xeon).", "PBEsol force constants and dipole derivatives by finite differences in VASP, after a rough warm-up in PBEsol (84 atoms): 795 s on 16 vCPUs (Intel Xeon).", "PBEsol Born charges by perturbation theory in VASP, after a rough warm-up in PBEsol (84 atoms): 1,962 s on 16 vCPUs (AMD EPYC).", "PBEsol forces in two fields along the normal in VASP, after a rough warm-up in PBEsol (84 atoms): 559 s on 16 vCPUs (AMD EPYC)."]}